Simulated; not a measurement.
{"series": "The ions of IrH2Clₙ, in the gas", "what_changes": "the number of Cl ligands, n", "about": "These values are gathered from the members' own records, and the series may have further members that aren't given here. A pair of members is compared in the methods that have both. The methods disagree on it if two put it in opposite orders, each by more than any stated margin, and it's otherwise too close to tell if one is within that margin. Signs are counted likewise. A percentage is null where the mean size is within the margin. Agreement between methods doesn't show that they're right.", "quantities": [{"quantity": "the vertical ionisation energy, in eV", "methods_and_checks": ["Single points in PySCF, in a triple-zeta basis with diffuse functions (quadruple zeta for CCSD(T)), on ωB97X-D3(BJ) structures, with a shared spin–orbit shift and, unless the value is vertical, zero-point energy. A member may never have been made. The check that follows covers only the members that are marked as within it. On 24 measured vertical ionisation energies of transition metals' compounds (d⁰ and d¹⁰ halides and oxides, metallocenes and two carbonyls), ωB97M-V is off by a mean of 0.22 eV (2.3%), which passes the limit of 5% that was set beforehand, as do its trends."], "members": [{"member": "IrH2", "ωB97M-V": 8.82, "PBE0-D3(BJ)": 8.82, "r²SCAN-D4": 8.84, "B2GP-PLYP-D3(BJ)": 8.87, "CCSD(T)": 8.83}, {"member": "IrH2Cl", "ωB97M-V": 9.2, "PBE0-D3(BJ)": 9.11, "r²SCAN-D4": 9.0, "B2GP-PLYP-D3(BJ)": 9.17, "CCSD(T)": 9.2}, {"member": "IrH2Cl2", "ωB97M-V": 9.63, "PBE0-D3(BJ)": 9.39, "r²SCAN-D4": 9.15, "B2GP-PLYP-D3(BJ)": 9.38, "CCSD(T)": 9.51}], "agreement": {"margin": 0.05, "all methods": {"on_each_member's_sign": {"agree": 3, "disagree": 0}, "on_each_pair's_order": {"agree": 3, "disagree": 0}}, "PBE0-D3(BJ) against ωB97M-V": {"on_each_member's_sign": {"agree": 3, "disagree": 0}, "on_each_pair's_order": {"agree": 3, "disagree": 0}, "mean_difference": -0.11, "mean_absolute_difference_as_percent_of_the_mean_size": 1.2, "mean_absolute_difference_in_changes_between_members_as_percent_of_their_mean_size": 29.6}, "r²SCAN-D4 against ωB97M-V": {"on_each_member's_sign": {"agree": 3, "disagree": 0}, "on_each_pair's_order": {"agree": 3, "disagree": 0}, "mean_difference": -0.22, "mean_absolute_difference_as_percent_of_the_mean_size": 2.5, "mean_absolute_difference_in_changes_between_members_as_percent_of_their_mean_size": 61.7}, "B2GP-PLYP-D3(BJ) against ωB97M-V": {"on_each_member's_sign": {"agree": 3, "disagree": 0}, "on_each_pair's_order": {"agree": 3, "disagree": 0}, "mean_difference": -0.0767, "mean_absolute_difference_as_percent_of_the_mean_size": 1.2, "mean_absolute_difference_in_changes_between_members_as_percent_of_their_mean_size": 37.0}, "CCSD(T) against ωB97M-V": {"on_each_member's_sign": {"agree": 3, "disagree": 0}, "on_each_pair's_order": {"agree": 3, "disagree": 0}, "mean_difference": -0.0367, "mean_absolute_difference_as_percent_of_the_mean_size": 0.5, "mean_absolute_difference_in_changes_between_members_as_percent_of_their_mean_size": 16.0}}}, {"quantity": "the adiabatic ionisation energy, in eV", "methods_and_checks": ["Single points in PySCF, in a triple-zeta basis with diffuse functions (quadruple zeta for CCSD(T)), on ωB97X-D3(BJ) structures, with a shared spin–orbit shift and, unless the value is vertical, zero-point energy. A member may never have been made. Each ion has the lowest form that any start reached. Other isomers weren't searched for, and may lie lower. The check that follows covers only the members that are marked as within it. On 23 measured adiabatic ionisation energies of transition metals' compounds (small oxides, carbonyls, Cp compounds and three monofluorides), ωB97M-V is off by a mean of 0.22 eV (2.9%), which passes the limit of 5% that was set beforehand, as do its trends."], "members": [{"member": "IrH2", "ωB97M-V": 8.74, "PBE0-D3(BJ)": 8.77, "r²SCAN-D4": 8.8, "B2GP-PLYP-D3(BJ)": 8.8, "CCSD(T)": 8.78}, {"member": "IrH2Cl", "ωB97M-V": 9.11, "PBE0-D3(BJ)": 9.01, "r²SCAN-D4": 8.96, "B2GP-PLYP-D3(BJ)": 9.06, "CCSD(T)": 9.11}, {"member": "IrH2Cl2", "ωB97M-V": 9.44, "PBE0-D3(BJ)": 9.21, "r²SCAN-D4": 9.01, "B2GP-PLYP-D3(BJ)": 9.22, "CCSD(T)": 9.36}], "agreement": {"margin": 0.05, "all methods": {"on_each_member's_sign": {"agree": 3, "disagree": 0}, "on_each_pair's_order": {"agree": 2, "disagree": 0, "too_close_to_tell": 1}}, "PBE0-D3(BJ) against ωB97M-V": {"on_each_member's_sign": {"agree": 3, "disagree": 0}, "on_each_pair's_order": {"agree": 3, "disagree": 0}, "mean_difference": -0.1, "mean_absolute_difference_as_percent_of_the_mean_size": 1.3, "mean_absolute_difference_in_changes_between_members_as_percent_of_their_mean_size": 37.1}, "r²SCAN-D4 against ωB97M-V": {"on_each_member's_sign": {"agree": 3, "disagree": 0}, "on_each_pair's_order": {"agree": 2, "disagree": 0, "too_close_to_tell": 1}, "mean_difference": -0.173, "mean_absolute_difference_as_percent_of_the_mean_size": 2.3, "mean_absolute_difference_in_changes_between_members_as_percent_of_their_mean_size": 70.0}, "B2GP-PLYP-D3(BJ) against ωB97M-V": {"on_each_member's_sign": {"agree": 3, "disagree": 0}, "on_each_pair's_order": {"agree": 3, "disagree": 0}, "mean_difference": -0.07, "mean_absolute_difference_as_percent_of_the_mean_size": 1.2, "mean_absolute_difference_in_changes_between_members_as_percent_of_their_mean_size": 40.0}, "CCSD(T) against ωB97M-V": {"on_each_member's_sign": {"agree": 3, "disagree": 0}, "on_each_pair's_order": {"agree": 3, "disagree": 0}, "mean_difference": -0.0133, "mean_absolute_difference_as_percent_of_the_mean_size": 0.4, "mean_absolute_difference_in_changes_between_members_as_percent_of_their_mean_size": 17.1}}}, {"quantity": "the adiabatic electron affinity, in eV", "methods_and_checks": ["Single points in PySCF, in a triple-zeta basis with diffuse functions (quadruple zeta for CCSD(T)), on ωB97X-D3(BJ) structures, with a shared spin–orbit shift and, unless the value is vertical, zero-point energy. A member may never have been made. Each ion has the lowest form that any start reached. Other isomers weren't searched for, and may lie lower. The check that follows covers only the members that are marked as within it. On 36 measured adiabatic electron affinities of transition metals' compounds (mostly oxides and carbonyls, with only two halides), ωB97M-V is off by a mean of 0.20 eV (9.8%), which passes the limit of 12% that was set beforehand, as do its trends."], "members": [{"member": "IrH2", "note": "The methods disagree on the spin of IrH2⁻: the triplet is lower in ωB97M-V, by up to 0.03 eV. The relaxed IrH2⁻ is taken as the singlet in every method.", "ωB97M-V": 0.74, "PBE0-D3(BJ)": 0.82, "r²SCAN-D4": 0.91, "B2GP-PLYP-D3(BJ)": 1.02, "CCSD(T)": 1.07}, {"member": "IrH2Cl", "ωB97M-V": 2.56, "PBE0-D3(BJ)": 2.46, "r²SCAN-D4": 2.45, "B2GP-PLYP-D3(BJ)": 2.53, "CCSD(T)": 2.54}, {"member": "IrH2Cl2", "ωB97M-V": 3.02, "PBE0-D3(BJ)": 2.84, "r²SCAN-D4": 2.73, "B2GP-PLYP-D3(BJ)": 2.97, "CCSD(T)": 3.04}], "agreement": {"margin": 0.05, "all methods": {"on_each_member's_sign": {"agree": 3, "disagree": 0}, "on_each_pair's_order": {"agree": 3, "disagree": 0}}, "PBE0-D3(BJ) against ωB97M-V": {"on_each_member's_sign": {"agree": 3, "disagree": 0}, "on_each_pair's_order": {"agree": 3, "disagree": 0}, "mean_difference": -0.0667, "mean_absolute_difference_as_percent_of_the_mean_size": 5.7, "mean_absolute_difference_in_changes_between_members_as_percent_of_their_mean_size": 11.4}, "r²SCAN-D4 against ωB97M-V": {"on_each_member's_sign": {"agree": 3, "disagree": 0}, "on_each_pair's_order": {"agree": 3, "disagree": 0}, "mean_difference": -0.0767, "mean_absolute_difference_as_percent_of_the_mean_size": 9.0, "mean_absolute_difference_in_changes_between_members_as_percent_of_their_mean_size": 20.2}, "B2GP-PLYP-D3(BJ) against ωB97M-V": {"on_each_member's_sign": {"agree": 3, "disagree": 0}, "on_each_pair's_order": {"agree": 3, "disagree": 0}, "mean_difference": 0.0667, "mean_absolute_difference_as_percent_of_the_mean_size": 5.7, "mean_absolute_difference_in_changes_between_members_as_percent_of_their_mean_size": 14.5}, "CCSD(T) against ωB97M-V": {"on_each_member's_sign": {"agree": 3, "disagree": 0}, "on_each_pair's_order": {"agree": 3, "disagree": 0}, "mean_difference": 0.11, "mean_absolute_difference_as_percent_of_the_mean_size": 5.9, "mean_absolute_difference_in_changes_between_members_as_percent_of_their_mean_size": 15.4}}}, {"quantity": "the peak of the total cross section for ionisation by electrons, in Å²", "methods_and_checks": ["The binary-encounter-Bethe (BEB) model, on PySCF's Hartree–Fock orbitals with its threshold moved to DFT's ionisation energy, or on G₀W₀'s levels from ωB97X-D3(BJ). Both have core potentials beyond Ne. On 1 measured peak cross section of a transition metal's compound, BEB on Hartree–Fock's levels is off by 0.30 Å² (2.0%), but that is too few to judge."], "members": [{"member": "IrH2", "BEB on Hartree–Fock's levels": 7.87, "BEB on G₀W₀'s levels": 8.93}, {"member": "IrH2Cl", "BEB on Hartree–Fock's levels": 10.4, "BEB on G₀W₀'s levels": 11.6}, {"member": "IrH2Cl2", "BEB on Hartree–Fock's levels": 11.9, "BEB on G₀W₀'s levels": 14.1}], "agreement": {"BEB on G₀W₀'s levels against BEB on Hartree–Fock's levels": {"on_each_member's_sign": {"agree": 3, "disagree": 0}, "on_each_pair's_order": {"agree": 3, "disagree": 0}, "mean_difference": 1.49, "mean_absolute_difference_as_percent_of_the_mean_size": 14.8, "mean_absolute_difference_in_changes_between_members_as_percent_of_their_mean_size": 28.3}}}, {"quantity": "the mean static electronic polarisability, in Å³", "methods_and_checks": ["ωB97M-V without its VV10 term, in PySCF, with all electrons in x2c-TZVPPall and diffuse functions. The polarisability is the electronic part alone, from the dipole in small static fields. The check that follows covers only the members that are marked as within it. On 16 measured polarisabilities (of hydrides, halides, three metallocenes and OsO4), ωB97M-V is off by a mean of 0.31 Å³ (3.6%), which passes the limit of 6% that was set beforehand, as do its trends."], "members": [{"member": "IrH2", "ωB97M-V": 5.78}, {"member": "IrH2Cl", "ωB97M-V": 8.02}, {"member": "IrH2Cl2", "ωB97M-V": 10.8}]}]}